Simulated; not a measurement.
{"formula": "Na3Zn2SbO6", "space_group": "C2/m", "property": "band gap", "method": {"name": "HSE06, without phonons or spin–orbit coupling, but for the values that name the coupling", "program": "dft", "known_error": "In our tests on 31 oxides and halides of Zn, Cd, Ga, In, Ge, Sn or Sb, HSE06's gap was nearly always narrower than the measured one, by 0.55 eV on average."}, "notes": ["HSE06's band edges were sought on its k-mesh, at points where the ground state's bands lie at or near their edges, and where its own levels pointed to a narrower gap. So a place that symmetry doesn't fix is usually taken from those bands, and is only rough.", "The change that spin–orbit coupling makes to the gap is from HSE06 made self-consistent with it.", "Coordinates of k are in the reciprocal axes of the conventional cell."], "values": {"band_gap_eV": 3.99, "gap_type": "indirect", "valence_top_at": "near k = (0.33, 1, −0.29)", "conduction_bottom_at": "Γ", "least_direct_gap_eV": 4.12, "least_direct_gap_at": "Γ", "band_gap_with_spin_orbit_eV": 3.99, "least_direct_gap_with_spin_orbit_eV": 4.12}, "structure": {"cell": {"a": 5.364, "b": 9.272, "c": 5.64, "beta": 108.56}, "sites": [["Na", "2a", 0, 0, 0], ["Na", "4g", 0, 0.3257, 0], ["Zn", "4h", 0, 0.166, 0.5], ["Sb", "2d", 0, 0.5, 0.5], ["O", "4i", 0.2559, 0, 0.706], ["O", "8j", 0.2255, 0.343, 0.7072]], "relaxed_in": "r²SCAN", "starting_structure": "a calculated one, made by putting other elements into a structure from the Materials Project or the Crystallography Open Database and relaxing it with the learned potential PET-OMat"}, "ground_state": {"method": "r²SCAN", "program": "dft", "energy_above_hull_meV_per_atom": 0, "band_gap_eV": 2.84, "band_gap_with_spin_orbit_eV": 2.85, "magnetic_order": "none"}, "run_times": {"this_property": ["HSE06 single point with band energies, 2 runs (12 atoms): 8 s (3×3×3 k-mesh, bands at 1 k-point) and 22 s (84 k-points, bands at 7 k-points) on 16 vCPUs (Intel Xeon).", "HSE06+SOC single point with band energies (12 atoms, 3×3×3 k-mesh, bands at 1 k-point): 32 s on 16 vCPUs (Intel Xeon).", "Together these used 17 vCPU-minutes."]}}